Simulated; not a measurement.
{"step": "HfCpCl3* + H* → HfCpCl2* + HCl*", "abbreviations": {"Cp": "cyclopentadienyl, C5H5"}, "face": "HfSi(210)", "about": "Part of a network of reactions for the thermal atomic layer deposition of HfSi on itself. The slab was cut from the crystal at rev-vdW-DF2's lattice (a = 6.878, b = 3.778, c = 5.234 Å), and is 6.0 Å thick, with its lowest 42% of atoms held and Si outermost. In rev-vdW-DF2 it had the lowest surface energy of 39 endings of 9 low-index faces that aren't polar, each in its smallest cell, at chemical potentials midway between those of the film's equilibria with its two neighbouring solids. In rev-vdW-DF2's tests of this slab with Cl, CO and an adatom, a finer k-mesh than the energies' moved an energy of adsorption by up to 0.004 eV (0.2%), a wider cell (where the site was the same) by 0.009 eV (0.5%), and more held layers by 0.07 eV (4.1%), where the percentages are of those energies' mean size.", "method": "Plane-wave PAW DFT in our DFT code. rev-vdW-DF2 made the structures and vibrations, from starts that learned potentials proposed, and r²SCAN+rVV10, optB88-vdW and RPBE are single points on those structures. optB88-vdW is close kin to rev-vdW-DF2, so their agreement shows little, and RPBE has no dispersion, so it binds large fragments too weakly. A star marks what is adsorbed. Each fragment is alone in its cell on a clean face, where a film that grows is crowded and rough. Energies are electronic, with no zero-point energy unless they say so. The slab is Hf24Si24, with its lowest 20 atoms held, in a cell of 1.07 nm² by 25 Å, with a dipole correction. Its k-mesh is 2×2 shifted for structures and 3×3 for energies, which are extrapolated from a Gaussian smearing of 0.2 eV. Each energy had a search for lower electronic states. rev-vdW-DF2's also tested for a magnet, and the other methods have spin only where it found one. Wavenumbers are with the slab held still, so by the reduced mass the stretch of a bond to one of its atoms is too low, by up to about half where that atom is much the lighter. Reactants and products are each at their lowest found, and apart, from runs that aren't among those timed here. For a metal complex that any cycle doses, a whole silane, H2, O2, O3 and N2O, that is only among the forms in which it lands from the gas. Atoms count as bonded within 1.22 times the sum of their covalent radii plus 0.1 Å, and hollows of different stacking aren't told apart.", "search": "The learned potential PET-MAD began 36 scans and 80 guesses with the bonds half made, and refined the lowest, which it also tried at 24 other places. Another learned potential climbed from 32 copies of the lowest tops. DFT tried 2 of the lowest paths, and a lower one may exist. Moves between sites and conformers are taken to be faster than the step. One calculator jumped between all these structures, which is the likely cause of any warning on its trajectory's energy.", "known_errors": ["Against 15 barriers of small molecules on Ru, Rh, Ir and NiAl, derived from measurements (three are those of functionals that match molecular beams, one of them RPBE), the mean absolute error was 0.41 eV (46% of the mean size) in rev-vdW-DF2, 0.50 (55%) in r²SCAN+rVV10, 0.35 (39%) in optB88-vdW and 0.16 (18%) in RPBE. On average rev-vdW-DF2 put the 7 from the gas 0.56 eV (77%) too low, the 5 splittings on the surface 0.29 eV (31%) too low and the 3 recombinations 0.28 eV (22%) too high. In rev-vdW-DF2, 29 differences between them of over 0.2 eV (0.87 on average) were 58% off, and 86% had the right sign. So rev-vdW-DF2 missed our pass mark (0.2 eV and 25%, with differences under 50% off and 85% right in sign). RPBE met it. Trends between faces are barely tested. No measured case had a halogen, a precursor or a large ligand, or was on Mo or a silicide.", "In all 26 whole reactions that were checked against tabulated enthalpies (of metal halides, carbonyls and RuO₄), all four methods put the way from the gaseous precursor to the film too far uphill, by a mean 1.6 to 1.9 eV a molecule (47% to 57% of the mean size). Their spread doesn't show this error, and how it's shared among the steps is unknown.", "A random 162 steps were searched again on PET-MAD alone, about three times as hard and from another seed. In rev-vdW-DF2 its top was over 0.1 eV lower (about 14% of a typical barrier) in 24, and that much higher in 11. Only 10 of the lower ones were converged saddles that lead to the products, and those were at most 0.5 eV lower.", "As a test of the program alone, VASP made r²SCAN+rVV10 single points on the same structures for 1099 steps of smaller fragments without spin. Its barriers differed from our DFT code's by a mean 0.004 eV (0.6% of their mean size), and by at most 0.03."], "outcome": "The top is a saddle that was converged on DFT's forces, with a negative curvature along its mode. DFT relaxations from its two sides gave the structures before and after it. Those could stop at 0.05 eV/Å, so either may be a shelf and no true minimum.", "top_above_the_reactants_eV": {"rev-vdW-DF2": 2.0, "r²SCAN+rVV10": 2.08, "optB88-vdW": 1.99, "RPBE": 1.52, "range": "0.56 eV, 30% of their mean size (0.09 eV without RPBE)"}, "rates": {"about": "By transition-state theory, at kT/h over the highest in free energy of the top and the two sides, with no tunnelling, diffusion or count of equivalent paths. Where two fragments meet, a constant is per site, and is to be multiplied by both coverages. The adsorbate's atoms vibrate harmonically on a rigid slab, with imaginary modes and those under 50 cm⁻¹ raised to that, which understates the entropy of what is loosely bound.", "°C": [200, 300, 400], "forward": {"rev-vdW-DF2_zero_point_change_to_the_top_eV": -0.07, "rev-vdW-DF2_prefactor_over_the_top_at_300_°C_per_s": "5.7e+13", "log10_rate_constant_per_s": {"rev-vdW-DF2": [-6.9, -3.2, -0.6], "r²SCAN+rVV10": [-7.8, -4.0, -1.3], "optB88-vdW": [-6.8, -3.1, -0.6], "RPBE": [-1.8, 1.0, 3.0], "range": [6.0, 5.0, 4.3], "range_without_RPBE": [1.0, 0.9, 0.7]}}}, "in_rev-vdW-DF2": {"apart": {"HfCpCl3*": "Hf to 3 Hf and 2 Si; Cl to 1 Hf (×3)", "H*": "H to 2 Hf", "HfCpCl2*": "Hf to 3 Hf and 2 Si; Cl to 1 Hf (×2)"}, "along_the_path": {"before": {"eV_against_the_top_on_the_structures_mesh": -1.91, "parting_Hf1–Cl14_Å": 2.58, "forming_Cl14–H15_Å": 2.86, "bonded": "Hf to 3 Hf and 1 Si; Cl to 1 Hf (×3); H to 2 Hf"}, "top": {"eV_against_the_top_on_the_structures_mesh": 0.0, "parting_Hf1–Cl14_Å": 4.88, "forming_Cl14–H15_Å": 1.44, "bonded": "Hf to 2 Hf and 1 Si; Cl to 1 Hf (×2)"}, "after": {"eV_against_the_top_on_the_structures_mesh": -0.18, "parting_Hf1–Cl14_Å": 5.74, "forming_Cl14–H15_Å": 1.34, "bonded": "Hf to 3 Hf and 1 Si; Cl to 1 Hf (×2)"}}, "at_the_top": {"bonds_to_the_slab_Å": {"Hf1–Si(s)": [2.56], "Hf1–Hf(s)": [3.48, 3.54], "Cl12–Hf(s)": [2.6], "Cl13–Hf(s)": [2.98]}, "own_bonds_Å": {"Hf1–C2": 2.48, "Hf1–C4": 2.48, "C2–C4": 1.42, "Hf1–C6": 2.47, "C4–C6": 1.42, "Hf1–C8": 2.48, "C6–C8": 1.42, "Hf1–C10": 2.49, "C2–C10": 1.42, "C8–C10": 1.42, "Hf1–Cl12": 2.44, "Hf1–Cl13": 2.38, "Cl14–H15": 1.44}, "bader_charge_e": -0.27, "bader_charges_e": {"Hf1": 1.84, "C2": -0.17, "C4": -0.16, "C6": -0.16, "C8": -0.16, "C10": -0.14, "Cl12": -0.67, "Cl13": -0.68, "Cl14": -0.46}, "work_function_eV": {"clean": 4.4, "with_it": 3.99}, "d_band_centre_of_the_bonded_atoms_when_clean_eV": 1.42, "largest_move_of_a_slab_atom_Å": 0.14, "wavenumbers_cm-1": "70i 27 37 56 60 70 85 89 99 103 117 135 211 271 284 291 305 319 420 538 600 603 793 797 814 830 834 891 895 1002 1005 1047 1052 1118 1175 1243 1352 1356 1420 1421 3122 3131 3145 3150 3157", "structure_Å": "Hf1 0.00 0.00 2.27; C2 1.26 -1.77 3.45; H3 2.17 -2.16 2.99; C4 -0.06 -2.27 3.26; H5 -0.33 -3.12 2.65; C6 -0.94 -1.47 4.03; H7 -2.02 -1.59 4.07; C8 -0.17 -0.47 4.70; H9 -0.56 0.30 5.35; C10 1.19 -0.67 4.35; H11 2.03 -0.07 4.69; Cl12 1.78 1.68 2.27; Cl13 -2.00 1.28 2.14; Cl14 -3.07 -3.78 2.53; H15 -3.68 -3.15 1.40; Hf(s) -1.40 1.11 -0.78; Hf(s) 1.94 1.32 -0.30; Si(s) 0.31 -0.95 -0.08"}}, "notes": ["HCl* has no energy, as it relaxed to Cl* + H*."], "run_times": ["a search for a fragment's poses with the learned potential PET-MAD (62 atoms): 663 s on 16 vCPUs (Intel Xeon).", "a search for a step's saddles with the learned potential PET-MAD (63 atoms): 2,069 s on 16 vCPUs (AMD EPYC).", "rev-vdW-DF2 search for a saddle and its ends in our DFT code, with the learned potential PET-MAD choosing the steps, 2 runs (63 atoms): 580 to 961 s each on 16 vCPUs (Intel Xeon).", "rev-vdW-DF2 relaxation of a slab in our DFT code (48 atoms): 69 s on 16 vCPUs (Intel Xeon).", "rev-vdW-DF2 single point on a slab in our DFT code, with a search for lower electronic states, 3 runs (48 to 63 atoms): 46 to 438 s each on 16 vCPUs (AMD EPYC).", "r²SCAN+rVV10 single point on a slab in our DFT code, with a search for lower electronic states, 2 runs (48 to 63 atoms): 94 to 135 s each on 16 vCPUs (AMD EPYC).", "optB88-vdW single point on a slab in our DFT code, with a search for lower electronic states, 2 runs (48 to 63 atoms): 50 to 55 s each on 16 vCPUs (AMD EPYC, Intel Xeon).", "RPBE single point on a slab in our DFT code, with a search for lower electronic states, 2 runs (48 to 63 atoms): 33 to 44 s each on 16 vCPUs (AMD EPYC).", "searches for saddles and their ends with a learned potential, and not DFT (63 atoms): 37 s on one shared H100.", "rev-vdW-DF2 force constants of an adsorbate by finite differences in our DFT code, 3 runs (63 atoms): 369 to 411 s each on 16 vCPUs (AMD EPYC)."]}